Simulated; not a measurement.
{"formula": "CaY2ScCo", "space_group": "P4/mmm", "property": "a calculation that gave no result", "of": {"calculation": "the spins' linear response", "settings": {"transition": "Néel", "functional": "r2SCAN"}}, "method": {"name": "the spins' linear response, for the crystal as relaxed in r²SCAN", "program": "dft"}, "notes": ["The remaining notes are on the crystal's structure and ground state.", "r²SCAN puts the magnetic metals Cr, Fe and Co too low in energy beside many of their compounds, so one that has been made can seem unstable, most of all where that element is among its competing phases.", "r²SCAN can give a metal moments that are too large, or that the real one lacks, and can choose the wrong order."], "structure": {"cell": {"a": 5.389, "c": 4.925}, "sites": [["Ca", "1a", 0, 0, 0], ["Y", "2e", 0, 0.5, 0.5], ["Sc", "1c", 0.5, 0.5, 0], ["Co", "1d", 0.5, 0.5, 0.5]], "relaxed_in": "r²SCAN", "starting_structure": "a calculated one from the Alexandria database"}, "ground_state": {"method": "r²SCAN", "program": "dft", "energy_above_hull_meV_per_atom": 147, "magnetic_order": "antiferromagnetic"}, "notes_on_the_results": {"notes": ["The calculation in r²SCAN gave no ordering temperature. The response couldn't be completed, as happens where a moment dies on the finer mesh or the state is unstable, so there are no values."]}, "run_times": {"this_calculation": ["r²SCAN single point (10 atoms, 48 k-points, spin-polarised, light settings): 42 s on 4 vCPUs (Intel Xeon).", "r²SCAN single point with exchange couplings, stopped by an error (10 atoms, 450 k-points, spin-polarised): 5.0 min on 16 vCPUs (AMD EPYC).", "Together these used 82 vCPU-minutes."]}}